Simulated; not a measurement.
{"series": "interstitial O beside site 222 in a stack of amorphous HfO₂ on amorphous SiO₂, and in stacks of the same bonding, by the share of Zr among Hf and Zr", "what_changes": "the share of Zr among Hf and Zr", "about": "These values are gathered from the members' own records, and the series may have further members that aren't given here. A pair of members is compared in the methods that have both. The methods disagree on it if two put it in opposite orders, each by more than any stated margin, and it's otherwise too close to tell if one is within that margin. Signs are counted likewise. A percentage is null where the mean size is within the margin. Agreement between methods doesn't show that they're right.", "quantities": [{"quantity": "the formation energy of charge −1, in eV, with atoms exchanged with their elements and the Fermi level at the valence edge that each member names", "methods_and_checks": ["Plane-wave PAW DFT, with waves that fade out about a cutoff of 510 eV and end at 561, the one k-point (¼, ¼, ¼) and 0.01 eV of Gaussian smearing. The meta-GGA r²SCAN and the screened hybrid HSE06 each relaxed all the atoms, at a fixed lattice. Each cell is a periodic stack of 200 to 350 atoms or so, and a charge's images are corrected for in a model of layered dielectrics. Each charge has the lowest form that a search found near that site with the charge kept at the defect. Where a level lies outside the stack's gap, one of its charges is only metastable, and may lie several eV over a form that gives its carrier to the bands. A layer's band edges are calculated apart, in the same functional on a k-mesh, and lined up by the potential at its inner atoms. They are the bulk material's, and lack a thin layer's confinement, though a monolayer's are those of the lone sheet. A crystal's have r²SCAN's shift from spin–orbit coupling, which nothing else has, and a glass's lie in the tails of its bands. Against 10 measured levels of dangling bonds at Si and SiC under SiO₂, HSE06 was 0.58 eV off on average (28% of the gap). That failed our check, as it did no better between like cases than predicting no change. On Si its +1/0 levels were on average 0.31 eV too low (28%), and its 0/−1 levels 0.13 eV too high (12%). On SiC those of a C adatom over a second-layer C, which may not be the measured centre, were 2.01 eV too high (62%). Against 46 measured levels of main-group defects in bulk crystals, placed in the middle of such stacks' channels, HSE06 gave a value for 43, and was 0.13 eV off on average (7% of the gap). That missed our marks, but beat predicting no change between like cases. Against 24 measured levels of transition metals placed likewise, HSE06 was 0.18 eV off on average (13% of the gap). That passed our check. Against 9 measured levels in insulators, which are less surely assigned, HSE06 gave a value for 7, and was 0.54 eV off on average (8% of the insulator's calculated gap), mostly too low. That missed our marks, but beat predicting no change between like cases. Against 36 measured valence offsets at insulators, HSE06 was 0.73 eV off on average (36% of their size), mostly too low. That missed our marks, but beat predicting no change between like cases. HSE06's isotropic hyperfine couplings were a median of 22% from 9 measured ones. That missed our marks, but beat predicting no change between like cases."], "members": [{"member": "0%: interstitial O, 0.3 Å into the amorphous SiO₂ from interface 1, amorphous HfO₂ under amorphous SiO₂ (started beside O222), from the valence edge of amorphous HfO₂", "note": "In HSE06 these atoms have left their sites in the clean stack, by up to 1.7 Å: in charge −1, O71. The energies and levels of such a charge include that rearrangement. In charge −1 the atoms ended in different forms in HSE06 and r²SCAN, so part of their difference is one of structure. In HSE06's charge −1 and −2 the stack has rebonded well beyond the defect, and an atom over 5 Å away has moved by over 1 Å. Its energy and levels include that rearrangement. In HSE06's charge +1 and 0 the added atom has pushed one of the stack's own over 2 Å away. The place given is the added atom's, and the trap may lie several Å from it. In HSE06's charge −1 and −2 the atoms that have moved or rebonded reach nearly or right across the cell, so that form may need its own periodic images. "}, {"member": "50%: interstitial O, 0.3 Å into the amorphous SiO₂ from interface 1, amorphous Hf₀.₅Zr₀.₅O₂ under amorphous SiO₂ (started beside O222), from the valence edge of amorphous Hf₀.₅Zr₀.₅O₂", "note": "In HSE06 these atoms have left their sites in the clean stack, by up to 1.7 Å: in charge −1 and −2, Hf10 and O71. The energies and levels of such a charge include that rearrangement. In HSE06's charge +2, +1, −1 and −2 the stack has rebonded well beyond the defect, and an atom over 5 Å away has moved by over 1 Å. Its energy and levels include that rearrangement. In HSE06's charge +2 two separate pairs of anions have bonded to each other (O69–O222 and O114–O226). A neutral interstitial makes one such peroxide, and the second takes the two holes. A level that makes it may be the stack's own, and the search reaches it beside only some defects. In HSE06's charge +2, +1 and 0 the added atom has displaced one of the stack's own, which leaves O222 as the interstitial. In HSE06's charge +2, +1, −1 and −2 the atoms that have moved or rebonded reach nearly or right across the cell, so that form may need its own periodic images. ", "HSE06": 3.11, "HISS": 3.73, "r²SCAN": 1.95}, {"member": "100%: interstitial O, 0.3 Å into the amorphous SiO₂ from interface 1, amorphous ZrO₂ under amorphous SiO₂ (started beside O222), from the valence edge of amorphous ZrO₂", "note": "In HSE06 these atoms have left their sites in the clean stack, by up to 1.9 Å: in charge +2 and +1, O91; in charge −1 and −2, O71. The energies and levels of such a charge include that rearrangement. In HSE06's charge +2, +1, 0, −1 and −2 the stack has rebonded well beyond the defect, and an atom over 5 Å away has moved by over 1 Å. Its energy and levels include that rearrangement. In HSE06's charge +2, +1, 0, −1 and −2 the atoms that have moved or rebonded reach nearly or right across the cell, so that form may need its own periodic images. ", "HSE06": 2.98, "HISS": 3.6, "r²SCAN": 1.79}]}, {"quantity": "the formation energy of charge −2, in eV, with atoms exchanged with their elements and the Fermi level at the valence edge that each member names", "methods_and_checks": ["Plane-wave PAW DFT, with waves that fade out about a cutoff of 510 eV and end at 561, the one k-point (¼, ¼, ¼) and 0.01 eV of Gaussian smearing. The meta-GGA r²SCAN and the screened hybrid HSE06 each relaxed all the atoms, at a fixed lattice. Each cell is a periodic stack of 200 to 350 atoms or so, and a charge's images are corrected for in a model of layered dielectrics. Each charge has the lowest form that a search found near that site with the charge kept at the defect. Where a level lies outside the stack's gap, one of its charges is only metastable, and may lie several eV over a form that gives its carrier to the bands. A layer's band edges are calculated apart, in the same functional on a k-mesh, and lined up by the potential at its inner atoms. They are the bulk material's, and lack a thin layer's confinement, though a monolayer's are those of the lone sheet. A crystal's have r²SCAN's shift from spin–orbit coupling, which nothing else has, and a glass's lie in the tails of its bands. Against 10 measured levels of dangling bonds at Si and SiC under SiO₂, HSE06 was 0.58 eV off on average (28% of the gap). That failed our check, as it did no better between like cases than predicting no change. On Si its +1/0 levels were on average 0.31 eV too low (28%), and its 0/−1 levels 0.13 eV too high (12%). On SiC those of a C adatom over a second-layer C, which may not be the measured centre, were 2.01 eV too high (62%). Against 46 measured levels of main-group defects in bulk crystals, placed in the middle of such stacks' channels, HSE06 gave a value for 43, and was 0.13 eV off on average (7% of the gap). That missed our marks, but beat predicting no change between like cases. Against 24 measured levels of transition metals placed likewise, HSE06 was 0.18 eV off on average (13% of the gap). That passed our check. Against 9 measured levels in insulators, which are less surely assigned, HSE06 gave a value for 7, and was 0.54 eV off on average (8% of the insulator's calculated gap), mostly too low. That missed our marks, but beat predicting no change between like cases. Against 36 measured valence offsets at insulators, HSE06 was 0.73 eV off on average (36% of their size), mostly too low. That missed our marks, but beat predicting no change between like cases. HSE06's isotropic hyperfine couplings were a median of 22% from 9 measured ones. That missed our marks, but beat predicting no change between like cases."], "members": [{"member": "0%: interstitial O, 0.4 Å into the amorphous SiO₂ from interface 1, amorphous HfO₂ under amorphous SiO₂ (started beside O222), from the valence edge of amorphous HfO₂", "note": "In HSE06 these atoms have left their sites in the clean stack, by up to 1.7 Å: in charge −1, O71. The energies and levels of such a charge include that rearrangement. In charge −1 the atoms ended in different forms in HSE06 and r²SCAN, so part of their difference is one of structure. In HSE06's charge −1 and −2 the stack has rebonded well beyond the defect, and an atom over 5 Å away has moved by over 1 Å. Its energy and levels include that rearrangement. In HSE06's charge +1 and 0 the added atom has pushed one of the stack's own over 2 Å away. The place given is the added atom's, and the trap may lie several Å from it. In HSE06's charge −1 and −2 the atoms that have moved or rebonded reach nearly or right across the cell, so that form may need its own periodic images. ", "HSE06": 4.5, "HISS": 5.54, "r²SCAN": 2.74}, {"member": "50%: interstitial O, 0.6 Å into the amorphous SiO₂ from interface 1, amorphous Hf₀.₅Zr₀.₅O₂ under amorphous SiO₂ (started beside O222), from the valence edge of amorphous Hf₀.₅Zr₀.₅O₂", "note": "In HSE06 these atoms have left their sites in the clean stack, by up to 1.7 Å: in charge −1 and −2, Hf10 and O71. The energies and levels of such a charge include that rearrangement. In HSE06's charge +2, +1, −1 and −2 the stack has rebonded well beyond the defect, and an atom over 5 Å away has moved by over 1 Å. Its energy and levels include that rearrangement. In HSE06's charge +2 two separate pairs of anions have bonded to each other (O69–O222 and O114–O226). A neutral interstitial makes one such peroxide, and the second takes the two holes. A level that makes it may be the stack's own, and the search reaches it beside only some defects. In HSE06's charge +2, +1 and 0 the added atom has displaced one of the stack's own, which leaves O222 as the interstitial. In HSE06's charge +2, +1, −1 and −2 the atoms that have moved or rebonded reach nearly or right across the cell, so that form may need its own periodic images. ", "HSE06": 4.06, "HISS": 5.04, "r²SCAN": 2.28}, {"member": "100%: interstitial O, 0.3 Å into the amorphous SiO₂ from interface 1, amorphous ZrO₂ under amorphous SiO₂ (started beside O222), from the valence edge of amorphous ZrO₂", "note": "In HSE06 these atoms have left their sites in the clean stack, by up to 1.9 Å: in charge +2 and +1, O91; in charge −1 and −2, O71. The energies and levels of such a charge include that rearrangement. In HSE06's charge +2, +1, 0, −1 and −2 the stack has rebonded well beyond the defect, and an atom over 5 Å away has moved by over 1 Å. Its energy and levels include that rearrangement. In HSE06's charge +2, +1, 0, −1 and −2 the atoms that have moved or rebonded reach nearly or right across the cell, so that form may need its own periodic images. ", "HSE06": 4.1, "HISS": 5.19}]}, {"quantity": "the formation energy of charge +1, in eV, with atoms exchanged with their elements and the Fermi level at the valence edge that each member names", "methods_and_checks": ["Plane-wave PAW DFT, with waves that fade out about a cutoff of 510 eV and end at 561, the one k-point (¼, ¼, ¼) and 0.01 eV of Gaussian smearing. The meta-GGA r²SCAN and the screened hybrid HSE06 each relaxed all the atoms, at a fixed lattice. Each cell is a periodic stack of 200 to 350 atoms or so, and a charge's images are corrected for in a model of layered dielectrics. Each charge has the lowest form that a search found near that site with the charge kept at the defect. Where a level lies outside the stack's gap, one of its charges is only metastable, and may lie several eV over a form that gives its carrier to the bands. A layer's band edges are calculated apart, in the same functional on a k-mesh, and lined up by the potential at its inner atoms. They are the bulk material's, and lack a thin layer's confinement, though a monolayer's are those of the lone sheet. A crystal's have r²SCAN's shift from spin–orbit coupling, which nothing else has, and a glass's lie in the tails of its bands. Against 10 measured levels of dangling bonds at Si and SiC under SiO₂, HSE06 was 0.58 eV off on average (28% of the gap). That failed our check, as it did no better between like cases than predicting no change. On Si its +1/0 levels were on average 0.31 eV too low (28%), and its 0/−1 levels 0.13 eV too high (12%). On SiC those of a C adatom over a second-layer C, which may not be the measured centre, were 2.01 eV too high (62%). Against 46 measured levels of main-group defects in bulk crystals, placed in the middle of such stacks' channels, HSE06 gave a value for 43, and was 0.13 eV off on average (7% of the gap). That missed our marks, but beat predicting no change between like cases. Against 24 measured levels of transition metals placed likewise, HSE06 was 0.18 eV off on average (13% of the gap). That passed our check. Against 9 measured levels in insulators, which are less surely assigned, HSE06 gave a value for 7, and was 0.54 eV off on average (8% of the insulator's calculated gap), mostly too low. That missed our marks, but beat predicting no change between like cases. Against 36 measured valence offsets at insulators, HSE06 was 0.73 eV off on average (36% of their size), mostly too low. That missed our marks, but beat predicting no change between like cases. HSE06's isotropic hyperfine couplings were a median of 22% from 9 measured ones. That missed our marks, but beat predicting no change between like cases."], "members": [{"member": "0%: interstitial O, 1.3 Å into the amorphous HfO₂ from interface 1, amorphous HfO₂ under amorphous SiO₂ (started beside O222), from the valence edge of amorphous HfO₂", "note": "In HSE06 these atoms have left their sites in the clean stack, by up to 1.7 Å: in charge −1, O71. The energies and levels of such a charge include that rearrangement. In charge −1 the atoms ended in different forms in HSE06 and r²SCAN, so part of their difference is one of structure. In HSE06's charge −1 and −2 the stack has rebonded well beyond the defect, and an atom over 5 Å away has moved by over 1 Å. Its energy and levels include that rearrangement. In HSE06's charge +1 and 0 the added atom has pushed one of the stack's own over 2 Å away. The place given is the added atom's, and the trap may lie several Å from it. In HSE06's charge −1 and −2 the atoms that have moved or rebonded reach nearly or right across the cell, so that form may need its own periodic images. ", "HSE06": 1.05, "HISS": 0.67}, {"member": "50%: interstitial O, 3.9 Å into the amorphous Hf₀.₅Zr₀.₅O₂ from interface 1, amorphous Hf₀.₅Zr₀.₅O₂ under amorphous SiO₂ (started beside O222), from the valence edge of amorphous Hf₀.₅Zr₀.₅O₂", "note": "In HSE06 these atoms have left their sites in the clean stack, by up to 1.7 Å: in charge −1 and −2, Hf10 and O71. The energies and levels of such a charge include that rearrangement. In HSE06's charge +2, +1, −1 and −2 the stack has rebonded well beyond the defect, and an atom over 5 Å away has moved by over 1 Å. Its energy and levels include that rearrangement. In HSE06's charge +2 two separate pairs of anions have bonded to each other (O69–O222 and O114–O226). A neutral interstitial makes one such peroxide, and the second takes the two holes. A level that makes it may be the stack's own, and the search reaches it beside only some defects. In HSE06's charge +2, +1 and 0 the added atom has displaced one of the stack's own, which leaves O222 as the interstitial. In HSE06's charge +2, +1, −1 and −2 the atoms that have moved or rebonded reach nearly or right across the cell, so that form may need its own periodic images. ", "HSE06": 1.05, "HISS": 0.55}, {"member": "100%: interstitial O, 0.0 Å into the amorphous ZrO₂ from interface 1, amorphous ZrO₂ under amorphous SiO₂ (started beside O222), from the valence edge of amorphous ZrO₂", "note": "In HSE06 these atoms have left their sites in the clean stack, by up to 1.9 Å: in charge +2 and +1, O91; in charge −1 and −2, O71. The energies and levels of such a charge include that rearrangement. In HSE06's charge +2, +1, 0, −1 and −2 the stack has rebonded well beyond the defect, and an atom over 5 Å away has moved by over 1 Å. Its energy and levels include that rearrangement. In HSE06's charge +2, +1, 0, −1 and −2 the atoms that have moved or rebonded reach nearly or right across the cell, so that form may need its own periodic images. ", "HSE06": 0.09, "HISS": -0.19, "r²SCAN": 0.48}], "agreement": {"margin": 0.05, "all methods": {"on_each_member's_sign": {"agree": 2, "disagree": 1}, "on_each_pair's_order": {"agree": 2, "disagree": 0, "too_close_to_tell": 1}}, "HISS against HSE06": {"on_each_member's_sign": {"agree": 2, "disagree": 1}, "on_each_pair's_order": {"agree": 2, "disagree": 0, "too_close_to_tell": 1}, "mean_difference": -0.387, "mean_absolute_difference_as_percent_of_the_mean_size": 53.0, "mean_absolute_difference_in_changes_between_members_as_percent_of_their_mean_size": 22.9}}}, {"quantity": "the formation energy of charge 0, in eV, with atoms exchanged with their elements", "methods_and_checks": ["Plane-wave PAW DFT, with waves that fade out about a cutoff of 510 eV and end at 561, the one k-point (¼, ¼, ¼) and 0.01 eV of Gaussian smearing. The meta-GGA r²SCAN and the screened hybrid HSE06 each relaxed all the atoms, at a fixed lattice. Each cell is a periodic stack of 200 to 350 atoms or so, and a charge's images are corrected for in a model of layered dielectrics. Each charge has the lowest form that a search found near that site with the charge kept at the defect. Where a level lies outside the stack's gap, one of its charges is only metastable, and may lie several eV over a form that gives its carrier to the bands. A layer's band edges are calculated apart, in the same functional on a k-mesh, and lined up by the potential at its inner atoms. They are the bulk material's, and lack a thin layer's confinement, though a monolayer's are those of the lone sheet. A crystal's have r²SCAN's shift from spin–orbit coupling, which nothing else has, and a glass's lie in the tails of its bands. Against 10 measured levels of dangling bonds at Si and SiC under SiO₂, HSE06 was 0.58 eV off on average (28% of the gap). That failed our check, as it did no better between like cases than predicting no change. On Si its +1/0 levels were on average 0.31 eV too low (28%), and its 0/−1 levels 0.13 eV too high (12%). On SiC those of a C adatom over a second-layer C, which may not be the measured centre, were 2.01 eV too high (62%). Against 46 measured levels of main-group defects in bulk crystals, placed in the middle of such stacks' channels, HSE06 gave a value for 43, and was 0.13 eV off on average (7% of the gap). That missed our marks, but beat predicting no change between like cases. Against 24 measured levels of transition metals placed likewise, HSE06 was 0.18 eV off on average (13% of the gap). That passed our check. Against 9 measured levels in insulators, which are less surely assigned, HSE06 gave a value for 7, and was 0.54 eV off on average (8% of the insulator's calculated gap), mostly too low. That missed our marks, but beat predicting no change between like cases. Against 36 measured valence offsets at insulators, HSE06 was 0.73 eV off on average (36% of their size), mostly too low. That missed our marks, but beat predicting no change between like cases. HSE06's isotropic hyperfine couplings were a median of 22% from 9 measured ones. That missed our marks, but beat predicting no change between like cases."], "members": [{"member": "0%: interstitial O, 1.3 Å into the amorphous HfO₂ from interface 1, amorphous HfO₂ under amorphous SiO₂ (started beside O222), from the valence edge of amorphous HfO₂", "note": "In HSE06 these atoms have left their sites in the clean stack, by up to 1.7 Å: in charge −1, O71. The energies and levels of such a charge include that rearrangement. In charge −1 the atoms ended in different forms in HSE06 and r²SCAN, so part of their difference is one of structure. In HSE06's charge −1 and −2 the stack has rebonded well beyond the defect, and an atom over 5 Å away has moved by over 1 Å. Its energy and levels include that rearrangement. In HSE06's charge +1 and 0 the added atom has pushed one of the stack's own over 2 Å away. The place given is the added atom's, and the trap may lie several Å from it. In HSE06's charge −1 and −2 the atoms that have moved or rebonded reach nearly or right across the cell, so that form may need its own periodic images. ", "HSE06": 1.38, "HISS": 1.39, "r²SCAN": 1.19}, {"member": "50%: interstitial O, 4.0 Å into the amorphous Hf₀.₅Zr₀.₅O₂ from interface 1, amorphous Hf₀.₅Zr₀.₅O₂ under amorphous SiO₂ (started beside O222), from the valence edge of amorphous Hf₀.₅Zr₀.₅O₂", "note": "In HSE06 these atoms have left their sites in the clean stack, by up to 1.7 Å: in charge −1 and −2, Hf10 and O71. The energies and levels of such a charge include that rearrangement. In HSE06's charge +2, +1, −1 and −2 the stack has rebonded well beyond the defect, and an atom over 5 Å away has moved by over 1 Å. Its energy and levels include that rearrangement. In HSE06's charge +2 two separate pairs of anions have bonded to each other (O69–O222 and O114–O226). A neutral interstitial makes one such peroxide, and the second takes the two holes. A level that makes it may be the stack's own, and the search reaches it beside only some defects. In HSE06's charge +2, +1 and 0 the added atom has displaced one of the stack's own, which leaves O222 as the interstitial. In HSE06's charge +2, +1, −1 and −2 the atoms that have moved or rebonded reach nearly or right across the cell, so that form may need its own periodic images. ", "HSE06": 1.08, "HISS": 1.03, "r²SCAN": 0.98}, {"member": "100%: interstitial O, 0.4 Å into the amorphous ZrO₂ from interface 1, amorphous ZrO₂ under amorphous SiO₂ (started beside O222), from the valence edge of amorphous ZrO₂", "note": "In HSE06 these atoms have left their sites in the clean stack, by up to 1.9 Å: in charge +2 and +1, O91; in charge −1 and −2, O71. The energies and levels of such a charge include that rearrangement. In HSE06's charge +2, +1, 0, −1 and −2 the stack has rebonded well beyond the defect, and an atom over 5 Å away has moved by over 1 Å. Its energy and levels include that rearrangement. In HSE06's charge +2, +1, 0, −1 and −2 the atoms that have moved or rebonded reach nearly or right across the cell, so that form may need its own periodic images. ", "HSE06": 1.41, "HISS": 1.52, "r²SCAN": 1.09}], "agreement": {"margin": 0.05, "all methods": {"on_each_member's_sign": {"agree": 3, "disagree": 0}, "on_each_pair's_order": {"agree": 2, "disagree": 1}}, "HISS against HSE06": {"on_each_member's_sign": {"agree": 3, "disagree": 0}, "on_each_pair's_order": {"agree": 2, "disagree": 0, "too_close_to_tell": 1}, "mean_difference": 0.0233, "mean_absolute_difference_as_percent_of_the_mean_size": 4.4, "mean_absolute_difference_in_changes_between_members_as_percent_of_their_mean_size": 48.5}, "r²SCAN against HSE06": {"on_each_member's_sign": {"agree": 3, "disagree": 0}, "on_each_pair's_order": {"agree": 2, "disagree": 0, "too_close_to_tell": 1}, "mean_difference": -0.203, "mean_absolute_difference_as_percent_of_the_mean_size": 15.8, "mean_absolute_difference_in_changes_between_members_as_percent_of_their_mean_size": 66.7}}}, {"quantity": "the level +1/0, in eV over the valence edge that each member names", "methods_and_checks": ["Plane-wave PAW DFT, with waves that fade out about a cutoff of 510 eV and end at 561, the one k-point (¼, ¼, ¼) and 0.01 eV of Gaussian smearing. The meta-GGA r²SCAN and the screened hybrid HSE06 each relaxed all the atoms, at a fixed lattice. Each cell is a periodic stack of 200 to 350 atoms or so, and a charge's images are corrected for in a model of layered dielectrics. Each charge has the lowest form that a search found near that site with the charge kept at the defect. Where a level lies outside the stack's gap, one of its charges is only metastable, and may lie several eV over a form that gives its carrier to the bands. A layer's band edges are calculated apart, in the same functional on a k-mesh, and lined up by the potential at its inner atoms. They are the bulk material's, and lack a thin layer's confinement, though a monolayer's are those of the lone sheet. A crystal's have r²SCAN's shift from spin–orbit coupling, which nothing else has, and a glass's lie in the tails of its bands. Against 10 measured levels of dangling bonds at Si and SiC under SiO₂, HSE06 was 0.58 eV off on average (28% of the gap). That failed our check, as it did no better between like cases than predicting no change. On Si its +1/0 levels were on average 0.31 eV too low (28%), and its 0/−1 levels 0.13 eV too high (12%). On SiC those of a C adatom over a second-layer C, which may not be the measured centre, were 2.01 eV too high (62%). Against 46 measured levels of main-group defects in bulk crystals, placed in the middle of such stacks' channels, HSE06 gave a value for 43, and was 0.13 eV off on average (7% of the gap). That missed our marks, but beat predicting no change between like cases. Against 24 measured levels of transition metals placed likewise, HSE06 was 0.18 eV off on average (13% of the gap). That passed our check. Against 9 measured levels in insulators, which are less surely assigned, HSE06 gave a value for 7, and was 0.54 eV off on average (8% of the insulator's calculated gap), mostly too low. That missed our marks, but beat predicting no change between like cases. Against 36 measured valence offsets at insulators, HSE06 was 0.73 eV off on average (36% of their size), mostly too low. That missed our marks, but beat predicting no change between like cases. HSE06's isotropic hyperfine couplings were a median of 22% from 9 measured ones. That missed our marks, but beat predicting no change between like cases."], "members": [{"member": "0%: interstitial O, in charge +1, 1.3 Å into the amorphous HfO₂ from interface 1, amorphous HfO₂ under amorphous SiO₂; in charge 0, 1.3 Å into the amorphous HfO₂ from interface 1, amorphous HfO₂ under amorphous SiO₂ (started beside O222), from the valence edge of amorphous HfO₂", "note": "In HSE06 these atoms have left their sites in the clean stack, by up to 1.7 Å: in charge −1, O71. The energies and levels of such a charge include that rearrangement. In charge −1 the atoms ended in different forms in HSE06 and r²SCAN, so part of their difference is one of structure. In HSE06's charge −1 and −2 the stack has rebonded well beyond the defect, and an atom over 5 Å away has moved by over 1 Å. Its energy and levels include that rearrangement. In HSE06's charge +1 and 0 the added atom has pushed one of the stack's own over 2 Å away. The place given is the added atom's, and the trap may lie several Å from it. In HSE06's charge −1 and −2 the atoms that have moved or rebonded reach nearly or right across the cell, so that form may need its own periodic images. ", "HSE06": 0.33, "HISS": 0.72, "TASK": -0.2}, {"member": "50%: interstitial O, in charge +1, 3.9 Å into the amorphous Hf₀.₅Zr₀.₅O₂ from interface 1, amorphous Hf₀.₅Zr₀.₅O₂ under amorphous SiO₂; in charge 0, 4.0 Å into the amorphous Hf₀.₅Zr₀.₅O₂ from interface 1, amorphous Hf₀.₅Zr₀.₅O₂ under amorphous SiO₂ (started beside O222), from the valence edge of amorphous Hf₀.₅Zr₀.₅O₂", "note": "In HSE06 these two charges are never the lowest together. In HSE06 these atoms have left their sites in the clean stack, by up to 1.7 Å: in charge −1 and −2, Hf10 and O71. The energies and levels of such a charge include that rearrangement. In HSE06's charge +2, +1, −1 and −2 the stack has rebonded well beyond the defect, and an atom over 5 Å away has moved by over 1 Å. Its energy and levels include that rearrangement. In HSE06's charge +2 two separate pairs of anions have bonded to each other (O69–O222 and O114–O226). A neutral interstitial makes one such peroxide, and the second takes the two holes. A level that makes it may be the stack's own, and the search reaches it beside only some defects. In HSE06's charge +2, +1 and 0 the added atom has displaced one of the stack's own, which leaves O222 as the interstitial. In HSE06's charge +2, +1, −1 and −2 the atoms that have moved or rebonded reach nearly or right across the cell, so that form may need its own periodic images. ", "HSE06": 0.04, "HISS": 0.47, "TASK": -0.76}, {"member": "100%: interstitial O, in charge +1, 0.0 Å into the amorphous ZrO₂ from interface 1, amorphous ZrO₂ under amorphous SiO₂; in charge 0, 0.4 Å into the amorphous ZrO₂ from interface 1, amorphous ZrO₂ under amorphous SiO₂ (started beside O222), from the valence edge of amorphous ZrO₂", "note": "In HSE06 these atoms have left their sites in the clean stack, by up to 1.9 Å: in charge +2 and +1, O91; in charge −1 and −2, O71. The energies and levels of such a charge include that rearrangement. In HSE06's charge +2, +1, 0, −1 and −2 the stack has rebonded well beyond the defect, and an atom over 5 Å away has moved by over 1 Å. Its energy and levels include that rearrangement. In HSE06's charge +2, +1, 0, −1 and −2 the atoms that have moved or rebonded reach nearly or right across the cell, so that form may need its own periodic images. ", "HSE06": 1.32, "HISS": 1.7, "TASK": 0.9, "r²SCAN": 0.61}], "agreement": {"margin": 0.05, "HISS against HSE06": {"on_each_member's_sign": {"agree": 2, "disagree": 0, "too_close_to_tell": 1}, "on_each_pair's_order": {"agree": 3, "disagree": 0}, "mean_difference": 0.4, "mean_absolute_difference_as_percent_of_the_mean_size": 71.0, "mean_absolute_difference_in_changes_between_members_as_percent_of_their_mean_size": 3.9}, "TASK against HSE06": {"on_each_member's_sign": {"agree": 1, "disagree": 1, "too_close_to_tell": 1}, "on_each_pair's_order": {"agree": 3, "disagree": 0}, "mean_difference": -0.583, "mean_absolute_difference_as_percent_of_the_mean_size": 103.6, "mean_absolute_difference_in_changes_between_members_as_percent_of_their_mean_size": 29.7}}}, {"quantity": "the level 0/−1, in eV over the valence edge that each member names", "methods_and_checks": ["Plane-wave PAW DFT, with waves that fade out about a cutoff of 510 eV and end at 561, the one k-point (¼, ¼, ¼) and 0.01 eV of Gaussian smearing. The meta-GGA r²SCAN and the screened hybrid HSE06 each relaxed all the atoms, at a fixed lattice. Each cell is a periodic stack of 200 to 350 atoms or so, and a charge's images are corrected for in a model of layered dielectrics. Each charge has the lowest form that a search found near that site with the charge kept at the defect. Where a level lies outside the stack's gap, one of its charges is only metastable, and may lie several eV over a form that gives its carrier to the bands. A layer's band edges are calculated apart, in the same functional on a k-mesh, and lined up by the potential at its inner atoms. They are the bulk material's, and lack a thin layer's confinement, though a monolayer's are those of the lone sheet. A crystal's have r²SCAN's shift from spin–orbit coupling, which nothing else has, and a glass's lie in the tails of its bands. Against 10 measured levels of dangling bonds at Si and SiC under SiO₂, HSE06 was 0.58 eV off on average (28% of the gap). That failed our check, as it did no better between like cases than predicting no change. On Si its +1/0 levels were on average 0.31 eV too low (28%), and its 0/−1 levels 0.13 eV too high (12%). On SiC those of a C adatom over a second-layer C, which may not be the measured centre, were 2.01 eV too high (62%). Against 46 measured levels of main-group defects in bulk crystals, placed in the middle of such stacks' channels, HSE06 gave a value for 43, and was 0.13 eV off on average (7% of the gap). That missed our marks, but beat predicting no change between like cases. Against 24 measured levels of transition metals placed likewise, HSE06 was 0.18 eV off on average (13% of the gap). That passed our check. Against 9 measured levels in insulators, which are less surely assigned, HSE06 gave a value for 7, and was 0.54 eV off on average (8% of the insulator's calculated gap), mostly too low. That missed our marks, but beat predicting no change between like cases. Against 36 measured valence offsets at insulators, HSE06 was 0.73 eV off on average (36% of their size), mostly too low. That missed our marks, but beat predicting no change between like cases. HSE06's isotropic hyperfine couplings were a median of 22% from 9 measured ones. That missed our marks, but beat predicting no change between like cases."], "members": [{"member": "0%: interstitial O, in charge 0, 1.3 Å into the amorphous HfO₂ from interface 1, amorphous HfO₂ under amorphous SiO₂; in charge −1, 0.3 Å into the amorphous SiO₂ from interface 1, amorphous HfO₂ under amorphous SiO₂ (started beside O222), from the valence edge of amorphous HfO₂", "note": "In HSE06 these two charges are never the lowest together. In HSE06 these atoms have left their sites in the clean stack, by up to 1.7 Å: in charge −1, O71. The energies and levels of such a charge include that rearrangement. In charge −1 the atoms ended in different forms in HSE06 and r²SCAN, so part of their difference is one of structure. In HSE06's charge −1 and −2 the stack has rebonded well beyond the defect, and an atom over 5 Å away has moved by over 1 Å. Its energy and levels include that rearrangement. In HSE06's charge +1 and 0 the added atom has pushed one of the stack's own over 2 Å away. The place given is the added atom's, and the trap may lie several Å from it. In HSE06's charge −1 and −2 the atoms that have moved or rebonded reach nearly or right across the cell, so that form may need its own periodic images. ", "HSE06": 2.09, "HISS": 2.71, "TASK": 1.15, "r²SCAN": 1.17}, {"member": "50%: interstitial O, in charge 0, 4.0 Å into the amorphous Hf₀.₅Zr₀.₅O₂ from interface 1, amorphous Hf₀.₅Zr₀.₅O₂ under amorphous SiO₂; in charge −1, 0.3 Å into the amorphous SiO₂ from interface 1, amorphous Hf₀.₅Zr₀.₅O₂ under amorphous SiO₂ (started beside O222), from the valence edge of amorphous Hf₀.₅Zr₀.₅O₂", "note": "In HSE06 these two charges are never the lowest together. In HSE06 these atoms have left their sites in the clean stack, by up to 1.7 Å: in charge −1 and −2, Hf10 and O71. The energies and levels of such a charge include that rearrangement. In HSE06's charge +2, +1, −1 and −2 the stack has rebonded well beyond the defect, and an atom over 5 Å away has moved by over 1 Å. Its energy and levels include that rearrangement. In HSE06's charge +2 two separate pairs of anions have bonded to each other (O69–O222 and O114–O226). A neutral interstitial makes one such peroxide, and the second takes the two holes. A level that makes it may be the stack's own, and the search reaches it beside only some defects. In HSE06's charge +2, +1 and 0 the added atom has displaced one of the stack's own, which leaves O222 as the interstitial. In HSE06's charge +2, +1, −1 and −2 the atoms that have moved or rebonded reach nearly or right across the cell, so that form may need its own periodic images. ", "HSE06": 2.02, "HISS": 2.7, "TASK": 0.73, "r²SCAN": 0.97}, {"member": "100%: interstitial O, in charge 0, 0.4 Å into the amorphous ZrO₂ from interface 1, amorphous ZrO₂ under amorphous SiO₂; in charge −1, 0.3 Å into the amorphous SiO₂ from interface 1, amorphous ZrO₂ under amorphous SiO₂ (started beside O222), from the valence edge of amorphous ZrO₂", "note": "In HSE06 these two charges are never the lowest together. In HSE06 these atoms have left their sites in the clean stack, by up to 1.9 Å: in charge +2 and +1, O91; in charge −1 and −2, O71. The energies and levels of such a charge include that rearrangement. In HSE06's charge +2, +1, 0, −1 and −2 the stack has rebonded well beyond the defect, and an atom over 5 Å away has moved by over 1 Å. Its energy and levels include that rearrangement. In HSE06's charge +2, +1, 0, −1 and −2 the atoms that have moved or rebonded reach nearly or right across the cell, so that form may need its own periodic images. ", "HSE06": 1.57, "HISS": 2.08, "TASK": 0.83, "r²SCAN": 0.7}], "agreement": {"margin": 0.05, "HISS against HSE06": {"on_each_member's_sign": {"agree": 3, "disagree": 0}, "on_each_pair's_order": {"agree": 2, "disagree": 0, "too_close_to_tell": 1}, "mean_difference": 0.603, "mean_absolute_difference_as_percent_of_the_mean_size": 31.9, "mean_absolute_difference_in_changes_between_members_as_percent_of_their_mean_size": 32.7}, "TASK against HSE06": {"on_each_member's_sign": {"agree": 3, "disagree": 0}, "on_each_pair's_order": {"agree": 2, "disagree": 1}, "mean_difference": -0.99, "mean_absolute_difference_as_percent_of_the_mean_size": 52.3, "mean_absolute_difference_in_changes_between_members_as_percent_of_their_mean_size": 105.8}, "r²SCAN against HSE06": {"on_each_member's_sign": {"agree": 3, "disagree": 0}, "on_each_pair's_order": {"agree": 3, "disagree": 0}, "mean_difference": -0.947, "mean_absolute_difference_as_percent_of_the_mean_size": 50.0, "mean_absolute_difference_in_changes_between_members_as_percent_of_their_mean_size": 34.6}}}, {"quantity": "the level 0/−2, in eV over the valence edge that each member names", "methods_and_checks": ["Plane-wave PAW DFT, with waves that fade out about a cutoff of 510 eV and end at 561, the one k-point (¼, ¼, ¼) and 0.01 eV of Gaussian smearing. The meta-GGA r²SCAN and the screened hybrid HSE06 each relaxed all the atoms, at a fixed lattice. Each cell is a periodic stack of 200 to 350 atoms or so, and a charge's images are corrected for in a model of layered dielectrics. Each charge has the lowest form that a search found near that site with the charge kept at the defect. Where a level lies outside the stack's gap, one of its charges is only metastable, and may lie several eV over a form that gives its carrier to the bands. A layer's band edges are calculated apart, in the same functional on a k-mesh, and lined up by the potential at its inner atoms. They are the bulk material's, and lack a thin layer's confinement, though a monolayer's are those of the lone sheet. A crystal's have r²SCAN's shift from spin–orbit coupling, which nothing else has, and a glass's lie in the tails of its bands. Against 10 measured levels of dangling bonds at Si and SiC under SiO₂, HSE06 was 0.58 eV off on average (28% of the gap). That failed our check, as it did no better between like cases than predicting no change. On Si its +1/0 levels were on average 0.31 eV too low (28%), and its 0/−1 levels 0.13 eV too high (12%). On SiC those of a C adatom over a second-layer C, which may not be the measured centre, were 2.01 eV too high (62%). Against 46 measured levels of main-group defects in bulk crystals, placed in the middle of such stacks' channels, HSE06 gave a value for 43, and was 0.13 eV off on average (7% of the gap). That missed our marks, but beat predicting no change between like cases. Against 24 measured levels of transition metals placed likewise, HSE06 was 0.18 eV off on average (13% of the gap). That passed our check. Against 9 measured levels in insulators, which are less surely assigned, HSE06 gave a value for 7, and was 0.54 eV off on average (8% of the insulator's calculated gap), mostly too low. That missed our marks, but beat predicting no change between like cases. Against 36 measured valence offsets at insulators, HSE06 was 0.73 eV off on average (36% of their size), mostly too low. That missed our marks, but beat predicting no change between like cases. HSE06's isotropic hyperfine couplings were a median of 22% from 9 measured ones. That missed our marks, but beat predicting no change between like cases."], "members": [{"member": "0%: interstitial O, in charge 0, 1.3 Å into the amorphous HfO₂ from interface 1, amorphous HfO₂ under amorphous SiO₂; in charge −2, 0.4 Å into the amorphous SiO₂ from interface 1, amorphous HfO₂ under amorphous SiO₂ (started beside O222), from the valence edge of amorphous HfO₂", "note": "In HSE06 these atoms have left their sites in the clean stack, by up to 1.7 Å: in charge −1, O71. The energies and levels of such a charge include that rearrangement. In charge −1 the atoms ended in different forms in HSE06 and r²SCAN, so part of their difference is one of structure. In HSE06's charge −1 and −2 the stack has rebonded well beyond the defect, and an atom over 5 Å away has moved by over 1 Å. Its energy and levels include that rearrangement. In HSE06's charge +1 and 0 the added atom has pushed one of the stack's own over 2 Å away. The place given is the added atom's, and the trap may lie several Å from it. In HSE06's charge −1 and −2 the atoms that have moved or rebonded reach nearly or right across the cell, so that form may need its own periodic images. ", "HSE06": 1.56, "HISS": 2.07, "TASK": 0.87, "r²SCAN": 0.77}, {"member": "50%: interstitial O, in charge 0, 4.0 Å into the amorphous Hf₀.₅Zr₀.₅O₂ from interface 1, amorphous Hf₀.₅Zr₀.₅O₂ under amorphous SiO₂; in charge −2, 0.6 Å into the amorphous SiO₂ from interface 1, amorphous Hf₀.₅Zr₀.₅O₂ under amorphous SiO₂ (started beside O222), from the valence edge of amorphous Hf₀.₅Zr₀.₅O₂", "note": "In HSE06 these atoms have left their sites in the clean stack, by up to 1.7 Å: in charge −1 and −2, Hf10 and O71. The energies and levels of such a charge include that rearrangement. In HSE06's charge +2, +1, −1 and −2 the stack has rebonded well beyond the defect, and an atom over 5 Å away has moved by over 1 Å. Its energy and levels include that rearrangement. In HSE06's charge +2 two separate pairs of anions have bonded to each other (O69–O222 and O114–O226). A neutral interstitial makes one such peroxide, and the second takes the two holes. A level that makes it may be the stack's own, and the search reaches it beside only some defects. In HSE06's charge +2, +1 and 0 the added atom has displaced one of the stack's own, which leaves O222 as the interstitial. In HSE06's charge +2, +1, −1 and −2 the atoms that have moved or rebonded reach nearly or right across the cell, so that form may need its own periodic images. ", "HSE06": 1.49, "HISS": 2.01, "r²SCAN": 0.65}, {"member": "100%: interstitial O, in charge 0, 0.4 Å into the amorphous ZrO₂ from interface 1, amorphous ZrO₂ under amorphous SiO₂; in charge −2, 0.3 Å into the amorphous SiO₂ from interface 1, amorphous ZrO₂ under amorphous SiO₂ (started beside O222), from the valence edge of amorphous ZrO₂", "note": "In HSE06 these atoms have left their sites in the clean stack, by up to 1.9 Å: in charge +2 and +1, O91; in charge −1 and −2, O71. The energies and levels of such a charge include that rearrangement. In HSE06's charge +2, +1, 0, −1 and −2 the stack has rebonded well beyond the defect, and an atom over 5 Å away has moved by over 1 Å. Its energy and levels include that rearrangement. In HSE06's charge +2, +1, 0, −1 and −2 the atoms that have moved or rebonded reach nearly or right across the cell, so that form may need its own periodic images. ", "HSE06": 1.34, "HISS": 1.84, "TASK": 0.67, "r²SCAN": 0.58}]}, {"quantity": "the level −1/−2, in eV over the valence edge that each member names", "methods_and_checks": ["Plane-wave PAW DFT, with waves that fade out about a cutoff of 510 eV and end at 561, the one k-point (¼, ¼, ¼) and 0.01 eV of Gaussian smearing. The meta-GGA r²SCAN and the screened hybrid HSE06 each relaxed all the atoms, at a fixed lattice. Each cell is a periodic stack of 200 to 350 atoms or so, and a charge's images are corrected for in a model of layered dielectrics. Each charge has the lowest form that a search found near that site with the charge kept at the defect. Where a level lies outside the stack's gap, one of its charges is only metastable, and may lie several eV over a form that gives its carrier to the bands. A layer's band edges are calculated apart, in the same functional on a k-mesh, and lined up by the potential at its inner atoms. They are the bulk material's, and lack a thin layer's confinement, though a monolayer's are those of the lone sheet. A crystal's have r²SCAN's shift from spin–orbit coupling, which nothing else has, and a glass's lie in the tails of its bands. Against 10 measured levels of dangling bonds at Si and SiC under SiO₂, HSE06 was 0.58 eV off on average (28% of the gap). That failed our check, as it did no better between like cases than predicting no change. On Si its +1/0 levels were on average 0.31 eV too low (28%), and its 0/−1 levels 0.13 eV too high (12%). On SiC those of a C adatom over a second-layer C, which may not be the measured centre, were 2.01 eV too high (62%). Against 46 measured levels of main-group defects in bulk crystals, placed in the middle of such stacks' channels, HSE06 gave a value for 43, and was 0.13 eV off on average (7% of the gap). That missed our marks, but beat predicting no change between like cases. Against 24 measured levels of transition metals placed likewise, HSE06 was 0.18 eV off on average (13% of the gap). That passed our check. Against 9 measured levels in insulators, which are less surely assigned, HSE06 gave a value for 7, and was 0.54 eV off on average (8% of the insulator's calculated gap), mostly too low. That missed our marks, but beat predicting no change between like cases. Against 36 measured valence offsets at insulators, HSE06 was 0.73 eV off on average (36% of their size), mostly too low. That missed our marks, but beat predicting no change between like cases. HSE06's isotropic hyperfine couplings were a median of 22% from 9 measured ones. That missed our marks, but beat predicting no change between like cases."], "members": [{"member": "0%: interstitial O, in charge −1, 0.3 Å into the amorphous SiO₂ from interface 1, amorphous HfO₂ under amorphous SiO₂; in charge −2, 0.4 Å into the amorphous SiO₂ from interface 1, amorphous HfO₂ under amorphous SiO₂ (started beside O222), from the valence edge of amorphous HfO₂", "note": "In HSE06 these two charges are never the lowest together. In HSE06 these atoms have left their sites in the clean stack, by up to 1.7 Å: in charge −1, O71. The energies and levels of such a charge include that rearrangement. In charge −1 the atoms ended in different forms in HSE06 and r²SCAN, so part of their difference is one of structure. In HSE06's charge −1 and −2 the stack has rebonded well beyond the defect, and an atom over 5 Å away has moved by over 1 Å. Its energy and levels include that rearrangement. In HSE06's charge +1 and 0 the added atom has pushed one of the stack's own over 2 Å away. The place given is the added atom's, and the trap may lie several Å from it. In HSE06's charge −1 and −2 the atoms that have moved or rebonded reach nearly or right across the cell, so that form may need its own periodic images. ", "HSE06": 1.03, "HISS": 1.43, "TASK": 0.59, "r²SCAN": 0.37}, {"member": "50%: interstitial O, in charge −1, 0.3 Å into the amorphous SiO₂ from interface 1, amorphous Hf₀.₅Zr₀.₅O₂ under amorphous SiO₂; in charge −2, 0.6 Å into the amorphous SiO₂ from interface 1, amorphous Hf₀.₅Zr₀.₅O₂ under amorphous SiO₂ (started beside O222), from the valence edge of amorphous Hf₀.₅Zr₀.₅O₂", "note": "In HSE06 these two charges are never the lowest together. In HSE06 these atoms have left their sites in the clean stack, by up to 1.7 Å: in charge −1 and −2, Hf10 and O71. The energies and levels of such a charge include that rearrangement. In HSE06's charge +2, +1, −1 and −2 the stack has rebonded well beyond the defect, and an atom over 5 Å away has moved by over 1 Å. Its energy and levels include that rearrangement. In HSE06's charge +2 two separate pairs of anions have bonded to each other (O69–O222 and O114–O226). A neutral interstitial makes one such peroxide, and the second takes the two holes. A level that makes it may be the stack's own, and the search reaches it beside only some defects. In HSE06's charge +2, +1 and 0 the added atom has displaced one of the stack's own, which leaves O222 as the interstitial. In HSE06's charge +2, +1, −1 and −2 the atoms that have moved or rebonded reach nearly or right across the cell, so that form may need its own periodic images. ", "HSE06": 0.95, "HISS": 1.32, "TASK": 0.6, "r²SCAN": 0.33}, {"member": "100%: interstitial O, in charge −1, 0.3 Å into the amorphous SiO₂ from interface 1, amorphous ZrO₂ under amorphous SiO₂; in charge −2, 0.3 Å into the amorphous SiO₂ from interface 1, amorphous ZrO₂ under amorphous SiO₂ (started beside O222), from the valence edge of amorphous ZrO₂", "note": "In HSE06 these two charges are never the lowest together. In HSE06 these atoms have left their sites in the clean stack, by up to 1.9 Å: in charge +2 and +1, O91; in charge −1 and −2, O71. The energies and levels of such a charge include that rearrangement. In HSE06's charge +2, +1, 0, −1 and −2 the stack has rebonded well beyond the defect, and an atom over 5 Å away has moved by over 1 Å. Its energy and levels include that rearrangement. In HSE06's charge +2, +1, 0, −1 and −2 the atoms that have moved or rebonded reach nearly or right across the cell, so that form may need its own periodic images. ", "HSE06": 1.12, "HISS": 1.6, "TASK": 0.5, "r²SCAN": 0.46}], "agreement": {"margin": 0.05, "HISS against HSE06": {"on_each_member's_sign": {"agree": 3, "disagree": 0}, "on_each_pair's_order": {"agree": 3, "disagree": 0}, "mean_difference": 0.417, "mean_absolute_difference_as_percent_of_the_mean_size": 40.3, "mean_absolute_difference_in_changes_between_members_as_percent_of_their_mean_size": 64.7}, "TASK against HSE06": {"on_each_member's_sign": {"agree": 3, "disagree": 0}, "on_each_pair's_order": {"agree": 0, "disagree": 2, "too_close_to_tell": 1}, "mean_difference": -0.47, "mean_absolute_difference_as_percent_of_the_mean_size": 45.5, "mean_absolute_difference_in_changes_between_members_as_percent_of_their_mean_size": 158.8}, "r²SCAN against HSE06": {"on_each_member's_sign": {"agree": 3, "disagree": 0}, "on_each_pair's_order": {"agree": 2, "disagree": 0, "too_close_to_tell": 1}, "mean_difference": -0.647, "mean_absolute_difference_as_percent_of_the_mean_size": 62.6, "mean_absolute_difference_in_changes_between_members_as_percent_of_their_mean_size": 23.5}}}, {"quantity": "the formation energy of charge +2, in eV, with atoms exchanged with their elements and the Fermi level at the valence edge that each member names", "methods_and_checks": ["Plane-wave PAW DFT, with waves that fade out about a cutoff of 510 eV and end at 561, the one k-point (¼, ¼, ¼) and 0.01 eV of Gaussian smearing. The meta-GGA r²SCAN and the screened hybrid HSE06 each relaxed all the atoms, at a fixed lattice. Each cell is a periodic stack of 200 to 350 atoms or so, and a charge's images are corrected for in a model of layered dielectrics. Each charge has the lowest form that a search found near that site with the charge kept at the defect. Where a level lies outside the stack's gap, one of its charges is only metastable, and may lie several eV over a form that gives its carrier to the bands. A layer's band edges are calculated apart, in the same functional on a k-mesh, and lined up by the potential at its inner atoms. They are the bulk material's, and lack a thin layer's confinement, though a monolayer's are those of the lone sheet. A crystal's have r²SCAN's shift from spin–orbit coupling, which nothing else has, and a glass's lie in the tails of its bands. Against 10 measured levels of dangling bonds at Si and SiC under SiO₂, HSE06 was 0.58 eV off on average (28% of the gap). That failed our check, as it did no better between like cases than predicting no change. On Si its +1/0 levels were on average 0.31 eV too low (28%), and its 0/−1 levels 0.13 eV too high (12%). On SiC those of a C adatom over a second-layer C, which may not be the measured centre, were 2.01 eV too high (62%). Against 46 measured levels of main-group defects in bulk crystals, placed in the middle of such stacks' channels, HSE06 gave a value for 43, and was 0.13 eV off on average (7% of the gap). That missed our marks, but beat predicting no change between like cases. Against 24 measured levels of transition metals placed likewise, HSE06 was 0.18 eV off on average (13% of the gap). That passed our check. Against 9 measured levels in insulators, which are less surely assigned, HSE06 gave a value for 7, and was 0.54 eV off on average (8% of the insulator's calculated gap), mostly too low. That missed our marks, but beat predicting no change between like cases. Against 36 measured valence offsets at insulators, HSE06 was 0.73 eV off on average (36% of their size), mostly too low. That missed our marks, but beat predicting no change between like cases. HSE06's isotropic hyperfine couplings were a median of 22% from 9 measured ones. That missed our marks, but beat predicting no change between like cases."], "members": [{"member": "50%: interstitial O, 3.8 Å into the amorphous Hf₀.₅Zr₀.₅O₂ from interface 1, amorphous Hf₀.₅Zr₀.₅O₂ under amorphous SiO₂ (started beside O222), from the valence edge of amorphous Hf₀.₅Zr₀.₅O₂", "note": "In HSE06 these atoms have left their sites in the clean stack, by up to 1.7 Å: in charge −1 and −2, Hf10 and O71. The energies and levels of such a charge include that rearrangement. In HSE06's charge +2, +1, −1 and −2 the stack has rebonded well beyond the defect, and an atom over 5 Å away has moved by over 1 Å. Its energy and levels include that rearrangement. In HSE06's charge +2 two separate pairs of anions have bonded to each other (O69–O222 and O114–O226). A neutral interstitial makes one such peroxide, and the second takes the two holes. A level that makes it may be the stack's own, and the search reaches it beside only some defects. In HSE06's charge +2, +1 and 0 the added atom has displaced one of the stack's own, which leaves O222 as the interstitial. In HSE06's charge +2, +1, −1 and −2 the atoms that have moved or rebonded reach nearly or right across the cell, so that form may need its own periodic images. ", "HSE06": 0.29, "HISS": -0.54}, {"member": "100%: interstitial O, 0.2 Å into the amorphous ZrO₂ from interface 1, amorphous ZrO₂ under amorphous SiO₂ (started beside O222), from the valence edge of amorphous ZrO₂", "note": "In HSE06 these atoms have left their sites in the clean stack, by up to 1.9 Å: in charge +2 and +1, O91; in charge −1 and −2, O71. The energies and levels of such a charge include that rearrangement. In HSE06's charge +2, +1, 0, −1 and −2 the stack has rebonded well beyond the defect, and an atom over 5 Å away has moved by over 1 Å. Its energy and levels include that rearrangement. In HSE06's charge +2, +1, 0, −1 and −2 the atoms that have moved or rebonded reach nearly or right across the cell, so that form may need its own periodic images. ", "HISS": -1.15}]}, {"quantity": "the level +2/+1, in eV over the valence edge that each member names", "methods_and_checks": ["Plane-wave PAW DFT, with waves that fade out about a cutoff of 510 eV and end at 561, the one k-point (¼, ¼, ¼) and 0.01 eV of Gaussian smearing. The meta-GGA r²SCAN and the screened hybrid HSE06 each relaxed all the atoms, at a fixed lattice. Each cell is a periodic stack of 200 to 350 atoms or so, and a charge's images are corrected for in a model of layered dielectrics. Each charge has the lowest form that a search found near that site with the charge kept at the defect. Where a level lies outside the stack's gap, one of its charges is only metastable, and may lie several eV over a form that gives its carrier to the bands. A layer's band edges are calculated apart, in the same functional on a k-mesh, and lined up by the potential at its inner atoms. They are the bulk material's, and lack a thin layer's confinement, though a monolayer's are those of the lone sheet. A crystal's have r²SCAN's shift from spin–orbit coupling, which nothing else has, and a glass's lie in the tails of its bands. Against 10 measured levels of dangling bonds at Si and SiC under SiO₂, HSE06 was 0.58 eV off on average (28% of the gap). That failed our check, as it did no better between like cases than predicting no change. On Si its +1/0 levels were on average 0.31 eV too low (28%), and its 0/−1 levels 0.13 eV too high (12%). On SiC those of a C adatom over a second-layer C, which may not be the measured centre, were 2.01 eV too high (62%). Against 46 measured levels of main-group defects in bulk crystals, placed in the middle of such stacks' channels, HSE06 gave a value for 43, and was 0.13 eV off on average (7% of the gap). That missed our marks, but beat predicting no change between like cases. Against 24 measured levels of transition metals placed likewise, HSE06 was 0.18 eV off on average (13% of the gap). That passed our check. Against 9 measured levels in insulators, which are less surely assigned, HSE06 gave a value for 7, and was 0.54 eV off on average (8% of the insulator's calculated gap), mostly too low. That missed our marks, but beat predicting no change between like cases. Against 36 measured valence offsets at insulators, HSE06 was 0.73 eV off on average (36% of their size), mostly too low. That missed our marks, but beat predicting no change between like cases. HSE06's isotropic hyperfine couplings were a median of 22% from 9 measured ones. That missed our marks, but beat predicting no change between like cases."], "members": [{"member": "50%: interstitial O, in charge +2, 3.8 Å into the amorphous Hf₀.₅Zr₀.₅O₂ from interface 1, amorphous Hf₀.₅Zr₀.₅O₂ under amorphous SiO₂; in charge +1, 3.9 Å into the amorphous Hf₀.₅Zr₀.₅O₂ from interface 1, amorphous Hf₀.₅Zr₀.₅O₂ under amorphous SiO₂ (started beside O222), from the valence edge of amorphous Hf₀.₅Zr₀.₅O₂", "note": "In HSE06 these two charges are never the lowest together. In HSE06 these atoms have left their sites in the clean stack, by up to 1.7 Å: in charge −1 and −2, Hf10 and O71. The energies and levels of such a charge include that rearrangement. In HSE06's charge +2, +1, −1 and −2 the stack has rebonded well beyond the defect, and an atom over 5 Å away has moved by over 1 Å. Its energy and levels include that rearrangement. In HSE06's charge +2 two separate pairs of anions have bonded to each other (O69–O222 and O114–O226). A neutral interstitial makes one such peroxide, and the second takes the two holes. A level that makes it may be the stack's own, and the search reaches it beside only some defects. In HSE06's charge +2, +1 and 0 the added atom has displaced one of the stack's own, which leaves O222 as the interstitial. In HSE06's charge +2, +1, −1 and −2 the atoms that have moved or rebonded reach nearly or right across the cell, so that form may need its own periodic images. ", "HSE06": 0.76, "HISS": 1.09, "TASK": -0.1}, {"member": "100%: interstitial O, in charge +2, 0.2 Å into the amorphous ZrO₂ from interface 1, amorphous ZrO₂ under amorphous SiO₂; in charge +1, 0.0 Å into the amorphous ZrO₂ from interface 1, amorphous ZrO₂ under amorphous SiO₂ (started beside O222), from the valence edge of amorphous ZrO₂", "note": "In HSE06 these atoms have left their sites in the clean stack, by up to 1.9 Å: in charge +2 and +1, O91; in charge −1 and −2, O71. The energies and levels of such a charge include that rearrangement. In HSE06's charge +2, +1, 0, −1 and −2 the stack has rebonded well beyond the defect, and an atom over 5 Å away has moved by over 1 Å. Its energy and levels include that rearrangement. In HSE06's charge +2, +1, 0, −1 and −2 the atoms that have moved or rebonded reach nearly or right across the cell, so that form may need its own periodic images. ", "HSE06": 0.54, "HISS": 0.97, "TASK": -0.35, "r²SCAN": -0.19}], "agreement": {"margin": 0.05, "HISS against HSE06": {"on_each_member's_sign": {"agree": 2, "disagree": 0}, "on_each_pair's_order": {"agree": 1, "disagree": 0}, "mean_difference": 0.38, "mean_absolute_difference_as_percent_of_the_mean_size": 58.5, "mean_absolute_difference_in_changes_between_members_as_percent_of_their_mean_size": 45.5}, "TASK against HSE06": {"on_each_member's_sign": {"agree": 0, "disagree": 2}, "on_each_pair's_order": {"agree": 1, "disagree": 0}, "mean_difference": -0.875, "mean_absolute_difference_as_percent_of_the_mean_size": 134.6, "mean_absolute_difference_in_changes_between_members_as_percent_of_their_mean_size": 13.6}}}]}